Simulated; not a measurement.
{"formula": "AgBiW2O8", "space_group": "I-4", "property": "electronic permittivity and Born charges", "method": {"name": "HSE06 perturbation theory, with the ions held, on the structure from r²SCAN", "program": "dft", "known_error": "In our tests of HSE06 on 19 crystals without moments, the electronic permittivity was typically 2% from the measured one, and at worst 35% too low."}, "notes": ["The indices and the reflectance, at normal incidence, hold well below the gap and above the vibrations, and the polarisability is by Clausius and Mossotti's relation. A single permittivity is a mean over directions, and the single index and the reflectance follow from the mean electronic permittivity. The principal indices are listed lowest first, and the birefringence is their spread.", "Tensors have x along a and y in the plane of a and b, and a Born tensor is that of the atom at its site's listed position, with a row for each direction of the field. An element's sites are numbered in the structure's order.", "The structure's stability wasn't tested in HSE06.", "The values leave out spin–orbit coupling.", "The remaining notes are on the crystal's structure and ground state.", "r²SCAN puts Cu's and Ag's filled d levels too high, so such a compound's gap is typically 0.8 to 1.5 eV too narrow, and can close.", "With spin–orbit coupling a gap in r²SCAN is usually too narrow, so it needn't be nearer the real one than the gap without."], "structure": {"cell": {"a": 5.311, "c": 11.467}, "sites": [["Ag", "2a", 0, 0, 0], ["Bi", "2c", 0, 0.5, 0.25], ["W", "2b", 0, 0, 0.5], ["W", "2d", 0, 0.5, 0.75], ["O", "8g", 0.1457, 0.237, 0.4116], ["O", "8g", 0.1592, 0.7371, 0.8331]], "relaxed_in": "r²SCAN", "starting_structure": "a calculated one from the Open Quantum Materials Database"}, "values": {"electronic_permittivity": 4.67, "refractive_index": 2.16, "principal_refractive_indices": [2.119, 2.181, 2.181], "birefringence": 0.063, "reflectance_below_the_gap": 0.135, "electronic_polarisability_Å3_per_formula_unit": 21.2, "electronic_permittivity_tensor": [[4.76, 0, 0], [0, 4.76, 0], [0, 0, 4.49]], "born_charges_e": [{"site": "Ag", "mean": 1.49, "tensor": [[1.49, 0.05, 0], [-0.05, 1.49, 0], [0, 0, 1.49]]}, {"site": "Bi", "mean": 5.79, "tensor": [[5.87, 0.25, 0], [-0.25, 5.87, 0], [0, 0, 5.61]]}, {"site": "W1", "mean": 5.31, "tensor": [[4.91, -0.61, 0], [0.61, 4.91, 0], [0, 0, 6.13]]}, {"site": "W2", "mean": 5.33, "tensor": [[5.89, 0.17, 0], [-0.17, 5.89, 0], [0, 0, 4.19]]}, {"site": "O1", "mean": -2.25, "tensor": [[-1.48, -0.41, 0.43], [-0.65, -2.58, 1.52], [0.59, 1.61, -2.69]]}, {"site": "O2", "mean": -2.23, "tensor": [[-2.39, -1.61, -0.65], [-1.44, -2.63, -0.63], [-0.36, -0.42, -1.67]]}]}, "ground_state": {"method": "r²SCAN", "program": "dft", "energy_above_hull_meV_per_atom": 11, "magnetic_order": "none"}, "notes_on_the_results": {"notes": ["The remaining notes are on the crystal's structure and ground state.", "The crystal lies 11 meV per atom above another structure of this formula, one from the Materials Project in space group C2/m."]}, "run_times": {"this_property": ["HSE06 single point (12 atoms, 32 k-points): 6 s on 16 vCPUs (AMD EPYC).", "HSE06 DFPT permittivity and Born charges with their ground state (12 atoms, 32 k-points, further k-points of its own for the field's response): 93 s on 16 vCPUs (Intel Xeon).", "Together these used 26 vCPU-minutes."]}}